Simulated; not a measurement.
{"formula": "Rb2Te", "space_group": "Pnma", "property": "Bader charges", "method": {"name": "r²SCAN+rVV10, with Bader's analysis of the density", "program": "our DFT code", "known_error": "In our tests on over 100 crystals, our DFT code's and VASP's mean charges of an element differed by 0.01 e in the median, and by about 0.3 e at most, in perchlorates, where our DFT code's match a calculation with all the electrons."}, "notes": ["A Bader charge is not an oxidation state: in a salt it's usually smaller, and in an alloy it also counts how the atoms share the space.", "Our own script averages the atoms' charges, and gives any maximum of the density on a bond between two like atoms of a non-metal or metalloid to those atoms.", "The values leave out spin–orbit coupling.", "The remaining notes are on the crystal's structure and ground state.", "The gap in r²SCAN+rVV10 is typically 20 to 30% too narrow, by our tests.", "With spin–orbit coupling a gap in r²SCAN+rVV10 is usually too narrow, so it needn't be nearer the real one than the gap without."], "values": {"mean_charges_e": {"Rb": 0.75, "Te": -1.5}, "mean_basin_volumes_Å3": {"Rb": 33.2, "Te": 68.5}}, "structure": {"cell": {"a": 8.861, "b": 5.542, "c": 10.986}, "sites": [["Rb", "4c", 0.0311, 0.25, 0.1794], ["Rb", "4c", 0.1536, 0.25, 0.5713], ["Te", "4c", 0.2467, 0.25, 0.8849]], "relaxed_in": "r²SCAN+rVV10", "starting_structure": "a calculated one from the Open Quantum Materials Database"}, "ground_state": {"method": "r²SCAN+rVV10", "program": "our DFT code", "energy_above_hull_meV_per_atom": 0, "magnetic_order": "none"}, "run_times": {"this_property": ["Our DFT code, r²SCAN+rVV10 single point with Bader charges (12 atoms, 90 k-points): 38 s on 4 vCPUs (AMD EPYC)."]}}